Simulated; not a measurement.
{"title": "On fluorinated monoclinic HfO₂(-111), with 18.3 F per nm², one Hf atom takes 3 OCH₃ in exchange for the surface's halide", "sort": "ligand exchange", "process": "A model of a step in thermal atomic layer etching. Materials and reagents are varied systematically, so this pair needn't be a known or workable etch.", "surface": "fluorinated monoclinic HfO₂(-111), with 18.3 F per nm². The reacting atom is one of the top Hf atoms, chosen for its bonds to F. As prepared it has 5 F and 3 O as neighbours, of which 1 F is terminal. But the starting surface here is a rebuilt form that a search found, 1.19 eV below the prepared one in r²SCAN+rVV10, in which the Hf atom has already come out onto the surface, 6.3 Å from its site, and has 6 F as neighbours. An O and an F have also traded sites 8 Å from that atom, which gives 0.2 eV of that gain.", "notation": "Each energy is that of its equation's right side less the left, so it's negative where energy is released. What isn't in square brackets is a gas.", "series": [{"series": "On fluorides and fluorinated surfaces, a metal atom takes 3 OCH₃ in exchange for the surface's halide", "what_changes": "the surface", "here": "fluorinated monoclinic HfO₂(-111), with 18.3 F per nm²"}, {"series": "On surfaces of HfO₂ that end in a halide, a metal atom takes 3 OCH₃ in exchange for the surface's halide", "what_changes": "the face or the site", "here": "fluorinated monoclinic HfO₂(-111), with 18.3 F per nm²"}, {"series": "On fluorinated monoclinic HfO₂(-111), with 18.3 F per nm², one Hf atom takes 3 of an anionic ligand in exchange for the surface's halide", "what_changes": "the ligand", "here": "OCH₃"}, {"series": "On fluorinated monoclinic HfO₂(-111), with 18.3 F per nm², one Hf atom takes one OCH₃ after another", "what_changes": "their number", "here": 3}], "method": {"slab": "The slab was cut from the bulk crystal, with 3 trilayers, of which the lowest is held. Some of the top layer's O were each exchanged for two F, at places that were sought with the learned potential PET-MAD and ranked in r²SCAN+rVV10. That layer is an oxyfluoride, with about a quarter of the F below the surface. Its back has the same ending, which is held too. For this record DFT relaxed all but the 48 held atoms of the slab's 132 (Hf₃₆O₄₈F₄₈), in a periodic cell of 11.87 by 12.09 Å at 114° (1.31 nm²) that is 30 Å high.", "dft": "Plane-wave PAW DFT in our DFT code, with a cutoff of 570 eV (around which the plane waves fade out), the Γ point alone, Gaussian smearing of 0.02 eV and a dipole correction. Each gas is one molecule in a box, at the same cutoff. Structures were converged on r²SCAN+rVV10's own forces, to 0.03 eV/Å unless a doubt says otherwise, by our optimiser, in which a learned potential only chooses the next point. Each energy is then a single point with a search for lower electronic states, magnetic ones included. The values in HSE06-D3(BJ), rev-vdW-DF2, RPBE and ωB97M-V are such single points on r²SCAN+rVV10's structures, and not those methods' own minima or saddles. RPBE has no dispersion term, so can put a state that dispersion binds, as it does a large adsorbed molecule, far too high.", "search": "Each changed surface was searched with the potential PET-MAD-S 1.6, learned from r²SCAN without spin, with D3(BJ) added, in 432 to 816 relaxations from random starts, short hot dynamics, ligands placed anew and hops of anions. Only forms in which every ligand is whole and bonded to the reacting atom, and no other metal atom has moved by over 1.6 Å, were counted. Those counts include a deeper search, from new starts and with more moves of anions, for the starting surface, the surface with 2 OCH₃ on its Hf atom and 2 F fewer, the surface with 3 OCH₃ on its Hf atom and 3 F fewer and the surface without its Hf atom and 4 F. The prepared surface stays the start unless DFT puts another form over 0.1 eV lower. For the surface with 2 OCH₃ on its Hf atom and 2 F fewer, DFT also relaxed a form that was found from another start, or on the matching slab of Zr. For the surface with 3 OCH₃ on its Hf atom and 3 F fewer, DFT also relaxed a form that was found from another start, or on the matching slab of Zr. A further search began from a form of the state before that DFT had relaxed. More starts were then made from these states' forms and their relatives' (with other ligands, or more or fewer, on this slab or a like one), and most were first relaxed and ranked with a second learned potential. Such a start led DFT to the given form of [the starting surface], [the surface with 2 OCH₃ on its Hf atom and 2 F fewer] and [the surface without its Hf atom and 4 F]. This record's counts and times leave out that ranking, and the starts that weren't kept. Molecules' shapes and spins were searched with the learned potential OrbMol-v2. DFT relaxed the lowest one or few of each, and its own lowest is given. A lower form may exist."}, "known_errors": ["This sort missed our check against the temperatures at which chlorosilanes and TiCl₄ begin to etch fluoride powders, which tests only an order. Over 17 cases, the energy of an atom's whole removal from one flat face in r²SCAN+rVV10 put 28 of 38 like pairs (74%) in the measured order, where the mark was 75% and chance gives 50%. Those cases rest on seven slabs, and no other ligand or sort of surface was tested.", "A search with twice the effort and another seed led DFT to a form of one of the changed surfaces over 0.1 eV lower in 11 of 46 repeated cases (by up to 1.33 eV). Those repeats were made without any deeper search. On halides, slabs with 1.5 to 2.1 times the atoms changed 12 cases' energies by 0.076 eV on average (2.1% of their mean size), and by at most 0.22. VASP, on the same structures and where it found the same total moments, changed 26 cases' energies by 0.035 eV on average (1.3% of their mean size), and by at most 0.18. A finer k-mesh changed 24 cases' energies by 0.007 eV on average (0.2% of their mean size), and by at most 0.08.", "With two or more ligands on the atom, one search alone can miss a far lower form. ", "Molecules and crystals passed our check of the changes between like cases, against measured or tabulated enthalpies, which include the vibrations that these energies lack. r²SCAN+rVV10's mean errors, with their shares of the enthalpies' mean size, were 0.17 eV (5%) for 19 sublimations of halides, 0.10 eV (9%) for 13 gaseous dimers and adducts, 0.31 eV (33%) for 9 gas reactions that each exchange two to four F for Cl (half of it from InF₃ alone) and 0.33 eV (35%) for 4 reactions that form gaseous acetylacetonates. In the first two groups its values mostly lie above the enthalpies. On r²SCAN+rVV10's structures the four shares were 4, 8, 50 and 52% in HSE06-D3(BJ); 11, 10, 39 and 46% in rev-vdW-DF2; 43, 42, 41 and 53% in RPBE; 4, 5, 35 and 24% in ωB97M-V.", "Energies are electronic ones, extrapolated to no smearing, with no zero-point, thermal or entropy terms and no spin–orbit coupling. They hold for this slab and coverage, and the slab's size wasn't varied for this case.", "These are differences between minima. No barrier was calculated, nor any decomposition of the ligands, and each gas is the one written molecule, though some would condense or form larger ones."], "doubts": ["Some of these results are doubtful; see the notes after them."], "values": [{"quantity": "energy to take up the last ligand from its acid", "definition": "[the surface with 2 OCH₃ on its Hf atom and 2 F fewer] + CH₃OH → [the surface with 3 OCH₃ on its Hf atom and 3 F fewer] + HF", "eV": {"r²SCAN+rVV10": 0.21, "HSE06-D3(BJ)": 0.1, "ωB97M-V": 0.18}}, {"quantity": "energy for the atom to leave with its ligands", "definition": "[the surface with 3 OCH₃ on its Hf atom and 3 F fewer] → [the surface without its Hf atom and 4 F] + HfF(OCH₃)₃", "eV": {"r²SCAN+rVV10": 3.92, "HSE06-D3(BJ)": 3.6, "rev-vdW-DF2": 3.03, "ωB97M-V": 4.07}}, {"quantity": "energy for the atom to leave as its plain halide", "definition": "[the starting surface] → [the surface without its Hf atom and 4 F] + HfF₄", "eV": {"r²SCAN+rVV10": 2.78, "HSE06-D3(BJ)": 2.59, "rev-vdW-DF2": 2.19, "RPBE": 1.03, "ωB97M-V": 2.87}, "agreement": "The 4 methods with dispersion agree on the sign, and span 0.68 eV, or 24% of r²SCAN+rVV10's value. RPBE, without dispersion, has the same sign as r²SCAN+rVV10."}, {"quantity": "energy of the whole removal from this site", "definition": "[the starting surface] + 3 CH₃OH → [the surface without its Hf atom and 4 F] + HfF(OCH₃)₃ + 3 HF", "eV": {"r²SCAN+rVV10": 4.09, "HSE06-D3(BJ)": 3.77, "rev-vdW-DF2": 3.42, "RPBE": 2.5, "ωB97M-V": 4.1}, "agreement": "The 4 methods with dispersion agree on the sign, and span 0.68 eV, or 17% of r²SCAN+rVV10's value. RPBE, without dispersion, has the same sign as r²SCAN+rVV10."}, {"quantity": "energy to take up the last ligand from another reagent", "definition": "[the surface with 2 OCH₃ on its Hf atom and 2 F fewer] + Si(CH₃)₃(OCH₃) → [the surface with 3 OCH₃ on its Hf atom and 3 F fewer] + SiF(CH₃)₃", "eV": {"HSE06-D3(BJ)": -0.41, "rev-vdW-DF2": -0.38}}, {"quantity": "energy of the whole removal from this site by that reagent", "definition": "[the starting surface] + 3 Si(CH₃)₃(OCH₃) → [the surface without its Hf atom and 4 F] + HfF(OCH₃)₃ + 3 SiF(CH₃)₃", "eV": {"r²SCAN+rVV10": 2.45, "HSE06-D3(BJ)": 2.24, "rev-vdW-DF2": 1.91, "RPBE": 0.66, "ωB97M-V": 2.55}, "agreement": "The 4 methods with dispersion agree on the sign, and span 0.64 eV, or 26% of r²SCAN+rVV10's value. RPBE, without dispersion, has the same sign as r²SCAN+rVV10."}], "notes": ["With 2 OCH₃, 1 of the surface's own O has changed site. That state's energy includes this, on which the methods can differ much.", "With 2 OCH₃, the Hf atom has moved 6.6 Å from its place in the rebuilt surface.", "With 3 OCH₃, 1 of the surface's own O has changed site. That state's energy includes this, on which the methods can differ much.", "With 3 OCH₃, the Hf atom has moved 6.5 Å from its place in the rebuilt surface."], "states": {"about": "All of these are r²SCAN+rVV10's, unless a key names another method. An atom's number is its place in the cell, and a bonded neighbour is any atom within about 1.3 times the sum of the covalent radii. A slab's gap and edges are those of the whole thin slab at its k-points, surface states and underside included, so they aren't the material's own. Where a molecule has no bound empty level, its LUMO is a state of its box. The dipole is the whole cell's, and is positive where its positive end is on top. Numbers differ from state to state. Positions are those of the reacting atom, its ligands and their bonded neighbours, or of the atoms around a vacancy, with the vacuum along +z.", "each": [{"state": "the starting surface", "formula": "Hf₃₆O₄₈F₄₈", "other_starts_relaxed_by_dft_lie_higher_by_eV": [0.22, 0.35, 0.62, 0.67, 0.68, 0.76, 0.77, 0.9, 1.19], "bonded_neighbours_Å": {"Hf112": "F127 1.88, F131 1.89, F95 1.89, F125 2.19, F130 2.20, F128 2.22"}, "bonds_that_tie_it_to_the_surface_Å": {"Hf112": [2.19, 2.2, 2.22]}, "bader_charges_e": {"Hf112": 2.85}, "gap_eV": {"r²SCAN+rVV10": 5.09, "HSE06-D3(BJ)": 6.27}, "band_edges_from_the_vacuum_eV": {"r²SCAN+rVV10": {"highest_filled": -9.91, "lowest_empty": -4.83}, "HSE06-D3(BJ)": {"highest_filled": -10.78, "lowest_empty": -4.51}}, "dipole_e_Å": -0.24, "positions_Å": "F95 0.26 -3.77 18.75; Hf112 -0.50 -2.18 18.07; F125 -1.22 -0.74 16.59; F127 -1.98 -1.86 19.19; F128 0.85 -2.43 16.33; F130 -1.84 -3.41 16.84; F131 0.70 -0.86 18.68"}, {"state": "the surface with 2 OCH₃ on its Hf atom and 2 F fewer", "formula": "Hf₃₆C₂H₆O₅₀F₄₆", "other_starts_relaxed_by_dft_lie_higher_by_eV": [0.2, 0.2, 0.43, 0.46, 0.93, 0.94, 0.94, 0.98, 1.31], "bonded_neighbours_Å": {"Hf111": "F130 1.89, F125 2.03, F121 2.15, O131 2.02, O136 2.04, O108 2.26"}, "bonds_that_tie_it_to_the_surface_Å": {"Hf111": [2.03, 2.15, 2.26]}, "ligands'_bonds_to_metal_atoms_Å": ["OCH₃: O131–Hf111 2.02, O131–Hf113 2.21", "OCH₃: O136–Hf102 2.19, O136–Hf111 2.04"], "rise_from_its_starting_place_Å": -0.86, "bader_charges_e": {"Hf111": 2.78, "O131": -1.23, "O136": -1.24, "sum over the ligands": -1.21}, "gap_eV": {"r²SCAN+rVV10": 4.99, "HSE06-D3(BJ)": 6.18}, "dipole_e_Å": 0.73}, {"state": "the surface with 3 OCH₃ on its Hf atom and 3 F fewer", "formula": "Hf₃₆C₃H₉O₅₁F₄₅", "other_starts_relaxed_by_dft_lie_higher_by_eV": [0.06, 0.44, 0.44, 0.49, 0.94, 0.98, 1.18, 1.18], "bonded_neighbours_Å": {"Hf112": "F95 1.90, F102 1.93, O135 2.05, O140 2.15, O130 2.16, O109 2.27"}, "bonds_that_tie_it_to_the_surface_Å": {"Hf112": [2.27]}, "ligands'_bonds_to_metal_atoms_Å": ["OCH₃: O130–Hf107 2.06, O130–Hf112 2.16", "OCH₃: O135–Hf112 2.05, O135–Hf114 2.15", "OCH₃: O140–Hf103 2.12, O140–Hf112 2.15"], "rise_from_its_starting_place_Å": -0.74, "bader_charges_e": {"Hf112": 2.77, "O130": -1.25, "O135": -1.23, "O140": -1.26, "sum over the ligands": -1.86}, "gap_eV": {"r²SCAN+rVV10": 4.64, "HSE06-D3(BJ)": 5.81}, "band_edges_from_the_vacuum_eV": {"r²SCAN+rVV10": {"highest_filled": -8.26, "lowest_empty": -3.63}, "HSE06-D3(BJ)": {"highest_filled": -9.13, "lowest_empty": -3.33}}, "dipole_e_Å": 0.62, "positions_Å": "F95 -5.91 1.96 19.17; F102 -4.49 0.08 17.45; Hf103 -7.33 3.36 14.70; Hf107 -4.29 2.03 14.44; O109 -6.11 1.39 15.08; Hf112 -5.80 1.49 17.33; Hf114 -7.60 -0.29 14.98; O130 -4.10 2.48 16.44; C131 -2.94 2.68 17.29; H132 -2.52 1.71 17.57; H133 -3.26 3.23 18.18; H134 -2.19 3.26 16.75; O135 -7.34 0.16 17.06; C136 -7.68 -0.83 18.07; H137 -8.76 -1.00 18.02; H138 -7.13 -1.75 17.89; H139 -7.42 -0.43 19.06; O140 -6.89 3.25 16.77; C141 -7.19 4.29 17.75; H142 -6.41 5.05 17.71; H143 -8.15 4.74 17.51; H144 -7.22 3.85 18.74"}, {"state": "CH₃OH", "formula": "CH₄O", "bonded_neighbours_Å": {"H1": "O2 0.96"}, "bader_charges_e": {"H1": 0.56, "O2": -1.11}}, {"state": "HF", "formula": "HF", "bonded_neighbours_Å": {"H1": "F2 0.92"}, "bader_charges_e": {"H1": 0.72, "F2": -0.72}}, {"state": "the surface without its Hf atom and 4 F", "formula": "Hf₃₅O₄₈F₄₄", "other_starts_relaxed_by_dft_lie_higher_by_eV": [0.29, 0.32, 0.35, 0.35, 0.69, 0.93, 1.0, 1.0, 1.02, 1.18], "bonded_neighbours_Å": {"F124": "Hf105 1.89", "F126": "Hf111 1.89", "F121": "Hf103 1.89", "Hf105": "F124 1.89, F100 2.22, O93 2.11, O110 2.14, O88 2.18, O86 2.21, O80 2.23", "F123": "Hf106 1.90", "Hf112": "F127 1.87, F116 2.10, F99 2.22, F113 2.43, O85 2.05, O110 2.12, O88 2.14", "Hf106": "F123 1.90, F119 2.18, O89 2.10, O108 2.12, O85 2.14, O91 2.23, O79 2.27"}, "gap_eV": {"r²SCAN+rVV10": 5.04, "HSE06-D3(BJ)": 6.23}, "dipole_e_Å": -0.01, "positions_Å": "Hf105 -3.50 9.35 14.50; Hf106 2.61 13.06 14.53; Hf112 -0.61 10.79 15.18; F121 -6.46 10.78 16.63; F123 2.82 12.85 16.41; F124 -3.72 9.42 16.38; F126 -7.11 7.24 16.94"}, {"state": "HfF(OCH₃)₃", "formula": "HfC₃H₉O₃F", "bonded_neighbours_Å": {"Hf1": "O3 1.91, O8 1.91, O13 1.91, F2 1.92"}, "bader_charges_e": {"Hf1": 2.68, "F2": -0.73, "O3": -1.27, "O8": -1.27, "O13": -1.27}, "homo_lumo_gap_eV": {"r²SCAN+rVV10": 6.27, "HSE06-D3(BJ)": 6.81}, "positions_Å": "Hf1 8.13 7.56 8.86; F2 7.63 5.99 7.87; O3 7.52 9.10 7.91; C4 7.13 10.29 7.31; H5 6.63 10.09 6.36; H6 6.44 10.84 7.96; H7 8.00 10.93 7.12; O8 7.30 7.48 10.58; C9 6.76 7.52 11.86; H10 7.55 7.56 12.61; H11 6.14 6.64 12.04; H12 6.13 8.41 11.98; O13 10.03 7.59 9.04; C14 11.40 7.72 9.23; H15 11.77 8.64 8.78; H16 11.64 7.73 10.29; H17 11.93 6.88 8.76"}, {"state": "HfF₄", "formula": "HfF₄", "bonded_neighbours_Å": {"Hf1": "F5 1.89, F2 1.89, F4 1.89, F3 1.89"}, "bader_charges_e": {"Hf1": 2.78, "F5": -0.69}}, {"state": "Si(CH₃)₃(OCH₃)", "formula": "SiC₄H₁₂O", "bonded_neighbours_Å": {"Si1": "O14 1.65, C6 1.86, C10 1.87, C2 1.87"}, "bader_charges_e": {"Si1": 3.05, "C10": -0.73, "O14": -1.42}}, {"state": "SiF(CH₃)₃", "formula": "SiC₃H₉F", "bonded_neighbours_Å": {"Si1": "F2 1.61, C11 1.86, C3 1.86, C7 1.86"}, "bader_charges_e": {"Si1": 3.06, "F2": -0.88, "C11": -0.75}}]}, "notes_on_the_results": {"doubts": ["In the surface with 2 OCH₃ on its Hf atom and 2 F fewer, 3 atoms that lay over 6 Å from the site have moved by over 0.9 Å, so its energy includes a wider rearrangement, and may depend on the cell.", "In the surface with 3 OCH₃ on its Hf atom and 3 F fewer, 4 atoms that lay over 6 Å from the site have moved by over 0.9 Å, so its energy includes a wider rearrangement, and may depend on the cell."]}, "run_times": ["r²SCAN+rVV10 relaxation in our DFT code, with the learned potential PET-MAD choosing the steps, 57 runs (127 to 144 atoms): 49 to 357 s each on 16 vCPUs (AMD EPYC, AMD EPYC 9755, Intel Xeon, Intel Xeon 6975P-C, Intel Xeon Platinum 8488C).", "r²SCAN+rVV10 single point in our DFT code, with a search for lower electronic states, 57 runs (127 to 144 atoms): 107 to 541 s each on 16 vCPUs (AMD EPYC, AMD EPYC 9755, Intel Xeon, Intel Xeon 6975P-C, Intel Xeon Platinum 8488C).", "search for low forms with the learned potential PET-MAD and D3(BJ), 15 runs (127 to 144 atoms): 880 to 7,821 s each on 16 vCPUs (AMD EPYC, Intel Xeon, Intel Xeon 6975P-C).", "search for low forms with the learned potential PET-MAD and D3(BJ), 2 runs (132 atoms): 2,645 to 3,143 s each on 32 vCPUs (AMD EPYC).", "rev-vdW-DF2 single point in our DFT code, with a search for lower electronic states, 5 runs (127 to 144 atoms): 71 to 308 s each on 16 vCPUs (AMD EPYC, AMD EPYC 9755, Intel Xeon 6975P-C).", "RPBE single point in our DFT code, with a search for lower electronic states, 5 runs (127 to 144 atoms): 51 to 271 s each on 16 vCPUs (AMD EPYC, AMD EPYC 9755, Intel Xeon 6975P-C).", "HSE06-D3(BJ) single point in our DFT code, with a search for lower electronic states, 5 runs (127 to 144 atoms): 23 to 29 s each on one H100.", "ωB97M-V single point in our DFT code, with a search for lower electronic states, 5 runs (127 to 144 atoms): 56 to 78 s each on one H100.", "search for a molecule's low forms with the learned potential OrbMol-v2, 6 runs (2 to 18 atoms): 9 to 47 s each on 8 vCPUs (AMD EPYC, Intel Xeon).", "r²SCAN+rVV10 relaxation of a molecule in our DFT code, with the learned potential OrbMol-v2 choosing the steps, 6 runs (2 to 18 atoms): 12 to 36 s each on 16 vCPUs (AMD EPYC).", "r²SCAN+rVV10 single point of a molecule in our DFT code, with a search for lower electronic states, 5 runs (2 to 18 atoms): 32 to 57 s each on 8 vCPUs (AMD EPYC).", "rev-vdW-DF2 single point of a molecule in our DFT code, with a search for lower electronic states, 5 runs (2 to 18 atoms): 18 to 36 s each on 8 vCPUs (AMD EPYC).", "RPBE single point of a molecule in our DFT code, with a search for lower electronic states, 5 runs (2 to 18 atoms): 9 to 18 s each on 8 vCPUs (AMD EPYC).", "HSE06-D3(BJ) single point of a molecule in our DFT code, with a search for lower electronic states, 3 runs (2 to 14 atoms): 19 to 38 s each on 8 vCPUs (AMD EPYC).", "ωB97M-V single point of a molecule in our DFT code, with a search for lower electronic states, 2 runs (2 to 6 atoms): 66 to 80 s each on 8 vCPUs (AMD EPYC).", "r²SCAN+rVV10 single point of a molecule in our DFT code, with a search for lower electronic states (17 atoms): 74 s on 16 vCPUs (AMD EPYC).", "rev-vdW-DF2 single point of a molecule in our DFT code, with a search for lower electronic states (17 atoms): 45 s on 16 vCPUs (AMD EPYC).", "RPBE single point of a molecule in our DFT code, with a search for lower electronic states (17 atoms): 26 s on 16 vCPUs (AMD EPYC).", "HSE06-D3(BJ) single point of a molecule in our DFT code, with a search for lower electronic states, 3 runs (5 to 18 atoms): 10 to 11 s each on one H200.", "ωB97M-V single point of a molecule in our DFT code, with a search for lower electronic states, 3 runs (14 to 18 atoms): 18 to 45 s each on one H200.", "ωB97M-V single point of a molecule in our DFT code, with a search for lower electronic states (5 atoms): 17 s on one H100.", "a run of our DFT code that needed more memory (14 atoms): 55 s on 8 vCPUs (AMD EPYC)."]}